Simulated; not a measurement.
{"formula": "GaPuF6", "space_group": "R-3m", "property": "effective masses", "method": {"name": "r²SCAN without spin–orbit coupling or phonons, as the bare bands' conductivity masses, averaged over each edge's carriers at 300 K", "program": "The DFT code and BoltzTraP2 26.3.1"}, "notes": ["A carrier's mass is the harmonic mean over directions.", "The distance to the next band is the least at one k-point, among the states within 0.1 eV of the edge.", "A density-of-states mass is that of one band with both spins which would hold as many carriers.", "The moments are held in their order, which a real crystal may have lost at 300 K. Another order, even of nearly the same energy, can halve or double a heavy mass.", "Values are capped at 50 mₑ. A heavier mass is only rough, and the interpolation's noise can make it far too light.", "The calculated cell is nearly 2 copies of a smaller one. That folds the bands, so the next band can be the same one, brought from another wavevector.", "In reality an actinide's 5f bands are much changed by spin–orbit coupling and by correlation, which are left out, so the figures for any edge that is made of them are only a rough guide.", "The remaining notes are on the crystal's structure and ground state.", "A partly filled 5f shell has several states in r²SCAN, and a calculation can end in one that is up to 0.1 eV per atom above the lowest, with another gap and another ranking of the magnetic orders. An order of the 5f electrons can distort a crystal far more here than it really does: in our tests it strained a cubic one by 3.5%.", "r²SCAN puts the filled 5f levels of plutonium too high and the empty ones too low, so the real gap may be much wider than r²SCAN's, as it was by 1.5 to 2 eV in our tests of three dioxides.", "r²SCAN can choose the wrong magnetic order, or give one to a crystal that really has none."], "caution": "Some of these results are doubtful; see the notes after them.", "structure": {"cell": {"a": 5.77, "c": 15.116}, "sites": [["Ga", "3a", 0, 0, 0], ["Pu", "3b", 0, 0, 0.5], ["F", "18h", 0.1538, 0.8462, 0.0725]], "relaxed_in": "r²SCAN", "starting_structure": "a calculated one from the Alexandria database"}, "values": {"electron_mass_mₑ": 8.5, "electron_masses_by_direction_mₑ": {"in the ab plane": 7.6, "along c": 11}, "electron_density_of_states_mass_mₑ": 8.6, "effective_density_of_conduction_states_at_300_K_per_cm3": 6.3e+20, "distance_to_the_next_conduction_band_of_its_spin_eV": 0.0, "distance_to_the_conduction_bottom_of_the_other_spin_eV": 1.45, "hole_mass_mₑ": "over 50", "hole_masses_by_direction_mₑ": {"in the ab plane": "over 50", "along c": "over 50"}, "hole_density_of_states_mass_mₑ": 29, "effective_density_of_valence_states_at_300_K_per_cm3": 3.9e+21, "distance_to_the_next_valence_band_of_its_spin_eV": 0.0, "distance_to_the_valence_top_of_the_other_spin_eV": "over 3"}, "ground_state": {"method": "r²SCAN", "program": "dft", "energy_above_hull_meV_per_atom": 93, "magnetic_order": "ferromagnetic", "kind_of_order_is_decided_in_this_method": false}, "notes_on_the_results": {"notes": ["Holes: 120 mₑ in the ab plane and 91 along c, with a harmonic mean of 110. Their density-of-states mass, that of one band with both spins which would hold as many carriers as all their valleys do, is 28.9 mₑ. At the edge's own wavevector, the next band of its spin lies 0.02 eV lower. Among the states within 0.1 eV of the edge, that vertical distance falls to zero. The other spin's edge lies about 5.08 eV lower.", "The gap of these bands, 0.84 eV, is well under HSE06's, 3.74, so their edges may be other states than the real ones, or have other shapes.", "A check of the slopes at some points suggests that the interpolation makes the holes about 8% too heavy.", "The remaining notes are on the crystal's structure and ground state.", "The crystal's relaxation began in space group Fm-3m with 8 atoms in the primitive cell, and didn't keep that symmetry.", "The ground state's moments on plutonium are the spins alone, without the orbital moments that spin–orbit coupling brings. The real moments on plutonium, and their order, may be quite different, or they may vanish.", "The magnetic order is undecided, since the lowest states are too close to rank with confidence.", "The gap depends on the order: in r²SCAN and on the same k-points, another state, with opposed spins and no net moment, has a gap that is 0.06 eV wider."], "on_the_method": {"known_error": "We have no test on magnets or on bands as narrow as its electrons' and holes', whose masses depend strongly on the functional, and whose real carriers often hop as small polarons."}}, "run_times": {"this_property": ["r²SCAN single point with band energies, 8 runs (16 atoms, 320 k-points, spin-polarised): from 24 s (bands at 28 k-points) to 2.0 min (bands at 320 k-points) on 16 vCPUs, summing to 7.8 min.", "BoltzTraP2, band interpolation and Boltzmann transport (16 atoms, 8 bands, 141 irreducible k-points): 6 s on 4 vCPUs (AMD EPYC).", "Together these used 2.1 vCPU-hours."]}}